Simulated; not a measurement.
{"formula": "LaPtAl2Si", "space_group": "I4mm", "property": "orbital make-up of the electronic states", "method": {"name": "r²SCAN, with Löwdin's projections of the states", "program": "our DFT code", "known_error": "In our tests on 61 crystals, our DFT code and VASP agreed within 0.05 eV on a centre and 1 point on a share nine times in ten, but another choice of orbitals often changes a share by 10 to 60% of itself, and typically moves a centre by 0.1 eV, or by 0.3 for an early metal's d and 0.7 for a metal's p."}, "notes": ["Our DFT code projects the states on free atoms' orbitals, made orthogonal by Löwdin's method, and our own script averages over energy, so counts and shares are approximate.", "A shell's centre is the mean energy of the middle 80% of its filled states, over all its element's atoms, and its marks are the means around their 10% and 90% points. Its count includes its share of the bonds, so a formally empty shell has one too.", "Energies are from the Fermi level, and states are counted down to −12 eV, or −17 for La 5d, Al 3p and Si 3p. A shell may have gaps between its marks, so its centre is a mean and needn't be a level. Weight in a distant band can pull a mark far out, and the centre too.", "Densities of states are of both spins, and are converged to about 5%, except beside narrow peaks and in dips. Those at the Fermi level are averaged over about 0.1 eV, so beside a steep edge they take in its tail.", "The rest of the states lies in shells that aren't named, such as most elements' outer s, or in no orbital, as between the atoms. Most metals' empty p shells aren't projected on, so their neighbours' counts and shares take in part of that weight.", "The d shell of La is wide enough to take in part of the neighbours' states, so its weight in the filled states and at the Fermi level can be too high.", "The f shell of La is empty in the free atom, so its count is mixed in from other states, and its weight in the filled states and at the Fermi level depends much on the projection.", "These states are calculated without spin–orbit coupling, which would split Pt 5d."], "values": {"filled_shells": {"La 5d": {"electrons_per_atom": 2.3, "centre_eV": -2.7, "lower_mark_eV": -7.3, "upper_mark_eV": -0.4}, "La 4f": {"electrons_per_atom": 0.2, "centre_eV": -1.95, "lower_mark_eV": -5.4, "upper_mark_eV": -0.3}, "Pt 5d": {"electrons_per_atom": 9.0, "centre_eV": -4.23, "lower_mark_eV": -5.6, "upper_mark_eV": -2.6}, "Al 3p": {"electrons_per_atom": 2.0, "centre_eV": -3.68, "lower_mark_eV": -8.3, "upper_mark_eV": -0.7}, "Si 3p": {"electrons_per_atom": 2.9, "centre_eV": -3.18, "lower_mark_eV": -6.5, "upper_mark_eV": -1.1}}, "states_at_the_fermi_level_per_eV_per_atom": 0.25, "mean_states_per_eV_per_atom_in_ranges_from_the_fermi_level": {"−1.5 to 0 eV": 0.4, "−0.3 to 0 eV": 0.3, "0 to 0.3 eV": 0.23, "0 to 1.5 eV": 0.35}, "shares_at_the_fermi_level_percent": {"Al 3p": 31, "La 5d": 29, "Si 3p": 12, "Pt 5d": 9, "La 4f": 5, "the rest": 15}, "states_at_the_fermi_level_per_eV_per_atom_of_its_element": {"La 5d": 0.37, "La 4f": 0.063, "Pt 5d": 0.11, "Al 3p": 0.2, "Si 3p": 0.15}}, "structure": {"cell": {"a": 4.276, "c": 10.667}, "sites": [["La", "2a", 0, 0, 0], ["Pt", "2a", 0, 0, 0.3525], ["Al", "4b", 0, 0.5, 0.2364], ["Si", "2a", 0, 0, 0.5781]], "relaxed_in": "r²SCAN", "starting_structure": "a calculated one from the Open Quantum Materials Database"}, "ground_state": {"method": "r²SCAN", "program": "our DFT code", "energy_above_hull_meV_per_atom": 0, "magnetic_order": "none"}, "notes_on_the_results": {"notes": ["Within 1.5 eV of the Fermi level the density of states, per eV and atom and averaged over about 0.1 eV, is highest (0.50) at the lower end of that range. Within 1.5 eV of the Fermi level it is lowest (0.23) at +0.25 eV."]}, "run_times": {"this_property": ["Our DFT code, r²SCAN single point with density of states (5 atoms, 9×9×9 k-mesh, 17×17×17 k-mesh for the density of states): 46 s on 4 vCPUs (AMD EPYC)."]}}